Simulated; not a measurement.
{"series": "Ions by the loss of OH from SiCl₃₋ₙ(OH)ₙ, in the gas", "what_changes": "the number of Cl ligands that OH replaces, n", "about": "These values are gathered from the members' own records, and the series may have further members that aren't given here. A pair of members is compared in the methods that have both. The methods disagree on it if two put it in opposite orders, each by more than any stated margin, and it's otherwise too close to tell if one is within that margin. Signs are counted likewise. A percentage is null where the mean size is within the margin. Agreement between methods doesn't show that they're right.", "quantities": [{"quantity": "the threshold at 0 K of dissociative attachment, with the electron on what is lost, in eV", "methods_and_checks": ["A threshold is the least energy that an electron has to bring for the parts at rest, with no barrier or resonance calculated, and a negative one means that the step gives out energy. Single points in PySCF, in a triple-zeta basis with diffuse functions (quadruple zeta for CCSD(T)), on ωB97X-D3(BJ) structures, with a shared spin–orbit shift and, unless the value is vertical, zero-point energy. A member may never have been made. Each ion has the lowest form that any start reached. Other isomers weren't searched for, and may lie lower. Thresholds of attachment aren't checked against measurements."], "members": [{"member": "e⁻ + SiCl2(OH) → SiCl2 + OH⁻", "ωB97M-V": 1.69, "PBE0-D3(BJ)": 2.01, "r²SCAN-D4": 2.13, "B2GP-PLYP-D3(BJ)": 1.84, "CCSD(T)": 1.77}, {"member": "e⁻ + SiCl(OH)2 → SiCl(OH) + OH⁻", "ωB97M-V": 1.55, "PBE0-D3(BJ)": 1.89, "r²SCAN-D4": 2.03, "B2GP-PLYP-D3(BJ)": 1.71, "CCSD(T)": 1.65}, {"member": "e⁻ + Si(OH)3 → Si(OH)2 + OH⁻", "ωB97M-V": 1.51, "PBE0-D3(BJ)": 1.86, "r²SCAN-D4": 1.98, "B2GP-PLYP-D3(BJ)": 1.68, "CCSD(T)": 1.61}], "agreement": {"margin": 0.05, "all methods": {"on_each_member's_sign": {"agree": 3, "disagree": 0}, "on_each_pair's_order": {"agree": 2, "disagree": 0, "too_close_to_tell": 1}}, "PBE0-D3(BJ) against ωB97M-V": {"on_each_member's_sign": {"agree": 3, "disagree": 0}, "on_each_pair's_order": {"agree": 2, "disagree": 0, "too_close_to_tell": 1}, "mean_difference": 0.337, "mean_absolute_difference_as_percent_of_the_mean_size": 21.3, "mean_absolute_difference_in_changes_between_members_as_percent_of_their_mean_size": 16.7}, "r²SCAN-D4 against ωB97M-V": {"on_each_member's_sign": {"agree": 3, "disagree": 0}, "on_each_pair's_order": {"agree": 2, "disagree": 0, "too_close_to_tell": 1}, "mean_difference": 0.463, "mean_absolute_difference_as_percent_of_the_mean_size": 29.3, "mean_absolute_difference_in_changes_between_members_as_percent_of_their_mean_size": 22.2}, "B2GP-PLYP-D3(BJ) against ωB97M-V": {"on_each_member's_sign": {"agree": 3, "disagree": 0}, "on_each_pair's_order": {"agree": 2, "disagree": 0, "too_close_to_tell": 1}, "mean_difference": 0.16, "mean_absolute_difference_as_percent_of_the_mean_size": 10.1, "mean_absolute_difference_in_changes_between_members_as_percent_of_their_mean_size": 11.1}, "CCSD(T) against ωB97M-V": {"on_each_member's_sign": {"agree": 3, "disagree": 0}, "on_each_pair's_order": {"agree": 2, "disagree": 0, "too_close_to_tell": 1}, "mean_difference": 0.0933, "mean_absolute_difference_as_percent_of_the_mean_size": 5.9, "mean_absolute_difference_in_changes_between_members_as_percent_of_their_mean_size": 11.1}}}, {"quantity": "the threshold at 0 K of dissociative ionisation, in eV", "methods_and_checks": ["A threshold is the least energy that an electron has to bring for the parts at rest, with no barrier or resonance calculated, and a negative one means that the step gives out energy. Single points in PySCF, in a triple-zeta basis with diffuse functions (quadruple zeta for CCSD(T)), on ωB97X-D3(BJ) structures, with a shared spin–orbit shift and, unless the value is vertical, zero-point energy. A member may never have been made. Each ion has the lowest form that any start reached. Other isomers weren't searched for, and may lie lower. The check that follows covers only the members that are marked as within it. On 16 measured thresholds of dissociative ionisation (of halomethanes, three hydrides and three carbonyls), ωB97M-V is off by a mean of 0.25 eV (2.1%), which passes the limit of 3% that was set beforehand, as do its trends."], "members": [{"member": "e⁻ + SiCl2(OH) → SiCl2⁺ + OH + 2 e⁻", "ωB97M-V": 13.02, "PBE0-D3(BJ)": 13.05, "r²SCAN-D4": 13.07, "B2GP-PLYP-D3(BJ)": 13.08, "CCSD(T)": 13.17}, {"member": "e⁻ + SiCl(OH)2 → SiCl(OH)⁺ + OH + 2 e⁻", "ωB97M-V": 12.7, "PBE0-D3(BJ)": 12.74, "r²SCAN-D4": 12.77, "B2GP-PLYP-D3(BJ)": 12.76, "CCSD(T)": 12.87}, {"member": "e⁻ + Si(OH)3 → Si(OH)2⁺ + OH + 2 e⁻", "ωB97M-V": 12.34, "PBE0-D3(BJ)": 12.38, "r²SCAN-D4": 12.39, "B2GP-PLYP-D3(BJ)": 12.4, "CCSD(T)": 12.53}], "agreement": {"margin": 0.05, "all methods": {"on_each_member's_sign": {"agree": 3, "disagree": 0}, "on_each_pair's_order": {"agree": 3, "disagree": 0}}, "PBE0-D3(BJ) against ωB97M-V": {"on_each_member's_sign": {"agree": 3, "disagree": 0}, "on_each_pair's_order": {"agree": 3, "disagree": 0}, "mean_difference": 0.0367, "mean_absolute_difference_as_percent_of_the_mean_size": 0.3, "mean_absolute_difference_in_changes_between_members_as_percent_of_their_mean_size": 1.5}, "r²SCAN-D4 against ωB97M-V": {"on_each_member's_sign": {"agree": 3, "disagree": 0}, "on_each_pair's_order": {"agree": 3, "disagree": 0}, "mean_difference": 0.0567, "mean_absolute_difference_as_percent_of_the_mean_size": 0.4, "mean_absolute_difference_in_changes_between_members_as_percent_of_their_mean_size": 2.9}, "B2GP-PLYP-D3(BJ) against ωB97M-V": {"on_each_member's_sign": {"agree": 3, "disagree": 0}, "on_each_pair's_order": {"agree": 3, "disagree": 0}, "mean_difference": 0.06, "mean_absolute_difference_as_percent_of_the_mean_size": 0.5, "mean_absolute_difference_in_changes_between_members_as_percent_of_their_mean_size": 0.0}, "CCSD(T) against ωB97M-V": {"on_each_member's_sign": {"agree": 3, "disagree": 0}, "on_each_pair's_order": {"agree": 3, "disagree": 0}, "mean_difference": 0.17, "mean_absolute_difference_as_percent_of_the_mean_size": 1.3, "mean_absolute_difference_in_changes_between_members_as_percent_of_their_mean_size": 5.9}}}, {"quantity": "the threshold at 0 K of dissociative attachment, with the electron on what remains, in eV", "methods_and_checks": ["A threshold is the least energy that an electron has to bring for the parts at rest, with no barrier or resonance calculated, and a negative one means that the step gives out energy. Single points in PySCF, in a triple-zeta basis with diffuse functions (quadruple zeta for CCSD(T)), on ωB97X-D3(BJ) structures, with a shared spin–orbit shift and, unless the value is vertical, zero-point energy. A member may never have been made. Each ion has the lowest form that any start reached. Other isomers weren't searched for, and may lie lower. Thresholds of attachment aren't checked against measurements."], "members": [{"member": "e⁻ + SiCl2(OH) → SiCl2⁻ + OH", "ωB97M-V": 2.32, "PBE0-D3(BJ)": 2.29, "r²SCAN-D4": 2.4, "B2GP-PLYP-D3(BJ)": 2.41, "CCSD(T)": 2.38}, {"member": "e⁻ + SiCl(OH)2 → SiCl(OH)⁻ + OH", "ωB97M-V": 2.93, "PBE0-D3(BJ)": 2.93, "r²SCAN-D4": 3.05, "B2GP-PLYP-D3(BJ)": 3.05, "CCSD(T)": 3.02}], "agreement": {"margin": 0.05, "all methods": {"on_each_member's_sign": {"agree": 2, "disagree": 0}, "on_each_pair's_order": {"agree": 1, "disagree": 0}}, "PBE0-D3(BJ) against ωB97M-V": {"on_each_member's_sign": {"agree": 2, "disagree": 0}, "on_each_pair's_order": {"agree": 1, "disagree": 0}, "mean_difference": -0.015, "mean_absolute_difference_as_percent_of_the_mean_size": 0.6, "mean_absolute_difference_in_changes_between_members_as_percent_of_their_mean_size": 4.9}, "r²SCAN-D4 against ωB97M-V": {"on_each_member's_sign": {"agree": 2, "disagree": 0}, "on_each_pair's_order": {"agree": 1, "disagree": 0}, "mean_difference": 0.1, "mean_absolute_difference_as_percent_of_the_mean_size": 3.8, "mean_absolute_difference_in_changes_between_members_as_percent_of_their_mean_size": 6.6}, "B2GP-PLYP-D3(BJ) against ωB97M-V": {"on_each_member's_sign": {"agree": 2, "disagree": 0}, "on_each_pair's_order": {"agree": 1, "disagree": 0}, "mean_difference": 0.105, "mean_absolute_difference_as_percent_of_the_mean_size": 4.0, "mean_absolute_difference_in_changes_between_members_as_percent_of_their_mean_size": 4.9}, "CCSD(T) against ωB97M-V": {"on_each_member's_sign": {"agree": 2, "disagree": 0}, "on_each_pair's_order": {"agree": 1, "disagree": 0}, "mean_difference": 0.075, "mean_absolute_difference_as_percent_of_the_mean_size": 2.9, "mean_absolute_difference_in_changes_between_members_as_percent_of_their_mean_size": 4.9}}}]}